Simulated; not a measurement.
{"step": "CH2C(O)CHCO* → CH2C(CH)O* + CO*", "face": "Ni(111)", "about": "Part of a network of reactions for the thermal atomic layer deposition of Ni on itself. The slab was cut from the crystal at rev-vdW-DF2's lattice (a = 3.497 Å), and is 6.1 Å thick, with its lowest 50% of atoms held. It's a magnet in rev-vdW-DF2, with up to 0.7 μB on an atom, and the learned potentials that proposed its structures take no spin. In rev-vdW-DF2's tests of this slab with Cl, CO and an adatom, a finer k-mesh than the energies' moved an energy of adsorption by up to 0.01 eV (0.8%), a wider cell (where the site was the same) by 0.007 eV (0.4%), and more held layers by 0.01 eV (0.6%), where the percentages are of those energies' mean size. r²SCAN+rVV10 makes the clean slab a stronger magnet than rev-vdW-DF2 does (0.81 μB an atom against 0.65), and can stand apart on it: counted from CH₄ and H₂, it puts a C atom 0.48 eV higher, against at most 0.13 on the pure metals without spin.", "method": "Plane-wave PAW DFT in our DFT code. rev-vdW-DF2 made the structures and vibrations, from starts that learned potentials proposed, and r²SCAN+rVV10, optB88-vdW and RPBE are single points on those structures. optB88-vdW is close kin to rev-vdW-DF2, so their agreement shows little, and RPBE has no dispersion, so it binds large fragments too weakly. A star marks what is adsorbed. Each fragment is alone in its cell on a clean face, where a film that grows is crowded and rough. Energies are electronic, with no zero-point energy unless they say so. The slab is Ni64, with its lowest 32 atoms held, in a cell of 0.85 nm² by 22.5 Å, with a dipole correction. Its k-mesh is 2×2 shifted for structures and 3×3 shifted for energies, which are extrapolated from a Gaussian smearing of 0.2 eV. Each energy had a search for lower electronic states. rev-vdW-DF2's also tested for a magnet, and the other methods have spin only where it found one. Wavenumbers are with the slab held still, so by the reduced mass the stretch of a bond to one of its atoms is too low, by up to about half where that atom is much the lighter. Reactants and products are each at their lowest found, and apart, from runs that aren't among those timed here. Atoms count as bonded within 1.22 times the sum of their covalent radii plus 0.1 Å, and hollows of different stacking aren't told apart.", "search": "The learned potential PET-MAD began 18 scans and 40 guesses with the bonds half made, and refined the lowest, which it also tried at 24 other places. Another learned potential climbed from 32 copies of the lowest tops. DFT tried 3 of the lowest paths, and a lower one may exist. Moves between sites and conformers are taken to be faster than the step. One calculator jumped between all these structures, which is the likely cause of any warning on its trajectory's energy.", "known_errors": ["Against 15 barriers of small molecules on Ru, Rh, Ir and NiAl, derived from measurements (three are those of functionals that match molecular beams, one of them RPBE), the mean absolute error was 0.41 eV (46% of the mean size) in rev-vdW-DF2, 0.50 (55%) in r²SCAN+rVV10, 0.35 (39%) in optB88-vdW and 0.16 (18%) in RPBE. On average rev-vdW-DF2 put the 7 from the gas 0.56 eV (77%) too low, the 5 splittings on the surface 0.29 eV (31%) too low and the 3 recombinations 0.28 eV (22%) too high. In rev-vdW-DF2, 29 differences between them of over 0.2 eV (0.87 on average) were 58% off, and 86% had the right sign. So rev-vdW-DF2 missed our pass mark (0.2 eV and 25%, with differences under 50% off and 85% right in sign). RPBE met it. Trends between faces are barely tested. No measured case had a halogen, a precursor or a large ligand, or was on Mo or a silicide.", "A random 162 steps were searched again on PET-MAD alone, about three times as hard and from another seed. In rev-vdW-DF2 its top was over 0.1 eV lower (about 14% of a typical barrier) in 24, and that much higher in 11. Only 10 of the lower ones were converged saddles that lead to the products, and those were at most 0.5 eV lower.", "As a test of the program alone, VASP made r²SCAN+rVV10 single points on the same structures for 1099 steps of smaller fragments without spin. Its barriers differed from our DFT code's by a mean 0.004 eV (0.6% of their mean size), and by at most 0.03."], "outcome": "The top is a saddle that was converged on DFT's forces, with a negative curvature along its mode. DFT relaxations from its two sides gave the structures before and after it. Those could stop at 0.05 eV/Å, so either may be a shelf and no true minimum.", "top_above_the_reactants_eV": {"rev-vdW-DF2": 0.61, "r²SCAN+rVV10": 0.84, "optB88-vdW": 0.62, "RPBE": 0.52, "range": "0.32 eV, 49% of their mean size (0.23 eV without RPBE)"}, "reaction_energy_eV": {"rev-vdW-DF2": -0.39, "r²SCAN+rVV10": -0.12, "optB88-vdW": -0.4, "RPBE": -0.54, "range": "0.42 eV, 116% of their mean size (0.28 eV without RPBE)", "signs": "agree"}, "rates": {"about": "By transition-state theory, at kT/h over the highest in free energy of the top and the two sides, with no tunnelling, diffusion or count of equivalent paths. Where two fragments meet, a constant is per site, and is to be multiplied by both coverages. The adsorbate's atoms vibrate harmonically on a rigid slab, with imaginary modes and those under 50 cm⁻¹ raised to that, which understates the entropy of what is loosely bound.", "°C": [200, 300, 400], "forward": {"rev-vdW-DF2_zero_point_change_to_the_top_eV": -0.06, "rev-vdW-DF2_prefactor_over_the_top_at_300_°C_per_s": "1.9e+13", "log10_rate_constant_per_s": {"rev-vdW-DF2": [7.4, 8.5, 9.2], "r²SCAN+rVV10": [4.9, 6.4, 7.5], "optB88-vdW": [7.3, 8.4, 9.2], "RPBE": [8.3, 9.2, 9.9], "range": [3.4, 2.8, 2.4], "range_without_RPBE": [2.5, 2.1, 1.7]}}, "backward": {"rev-vdW-DF2_zero_point_change_to_the_top_eV": 0.02, "rev-vdW-DF2_prefactor_over_the_top_at_300_°C_per_s": "4.3e+12", "log10_rate_constant_per_s": {"rev-vdW-DF2": [1.8, 3.7, 5.0], "r²SCAN+rVV10": [2.2, 4.0, 5.3], "optB88-vdW": [1.5, 3.5, 4.8], "RPBE": [1.1, 3.1, 4.5], "range": [1.1, 0.9, 0.8], "range_without_RPBE": [0.7, 0.5, 0.5]}}}, "in_rev-vdW-DF2": {"apart": {"CH2C(O)CHCO*": "C to 1 Ni (×3); O to 2 Ni; C to 3 Ni; O to 1 Ni", "CH2C(CH)O*": "C to 3 Ni; C to 1 Ni (×2); O to 2 Ni", "CO*": "C to 3 Ni"}, "along_the_path": {"before": {"eV_against_the_top_on_the_structures_mesh": -0.51, "parting_C6–C8_Å": 1.45, "bonded": "C to 1 Ni (×3); O to 2 Ni; C to 3 Ni; O to 1 Ni"}, "top": {"eV_against_the_top_on_the_structures_mesh": 0.0, "parting_C6–C8_Å": 1.86, "bonded": "C to 1 Ni (×2); O to 2 Ni; C to 2 Ni; C to 3 Ni"}, "after": {"eV_against_the_top_on_the_structures_mesh": -1.03, "parting_C6–C8_Å": 3.07, "bonded": "C to 1 Ni (×2); O to 2 Ni; C to 3 Ni (×2)"}}, "at_the_top": {"bonds_to_the_slab_Å": {"C1–Ni(s)": [2.08], "C4–Ni(s)": [1.98], "O5–Ni(s)": [1.96, 2.02], "C6–Ni(s)": [2.02, 2.02], "C8–Ni(s)": [1.86, 2.07, 2.22]}, "own_bonds_Å": {"C1–H2": 1.1, "C1–H3": 1.1, "C1–C4": 1.46, "C4–O5": 1.35, "C4–C6": 1.46, "C6–H7": 1.1, "C6–C8": 1.86, "C8–O9": 1.2}, "bader_charge_e": -1.09, "bader_charges_e": {"C1": -0.14, "H2": 0.07, "H3": 0.04, "C4": 0.5, "O5": -1.02, "C6": -0.28, "H7": 0.08, "C8": 0.72, "O9": -1.05}, "work_function_eV": {"clean": 5.33, "with_it": 5.16}, "d_band_centre_of_the_bonded_atoms_when_clean_eV": -1.46, "moment_of_the_cell_μB": {"clean": 41.45, "with_it": 39.82}, "largest_move_of_a_slab_atom_Å": 0.22, "wavenumbers_cm-1": "426i 118 130 142 213 243 323 325 334 388 472 500 571 607 659 763 845 899 968 1021 1210 1228 1387 1691 2967 2984 3054", "structure_Å": "C1 0.00 0.00 2.04; H2 -0.21 -0.95 2.55; H3 0.86 0.54 2.45; C4 -1.18 0.81 1.77; O5 -2.36 0.16 1.60; C6 -1.16 2.27 1.59; H7 -0.52 2.85 2.27; C8 -2.96 2.74 1.56; O9 -3.50 2.94 2.61; Ni(s) 0.50 -0.86 0.21; Ni(s) -0.64 1.26 -0.08; Ni(s) -3.32 1.23 0.19; Ni(s) -2.03 -0.95 0.02; Ni(s) -1.98 3.39 0.12; Ni(s) -4.46 3.40 0.05"}}, "run_times": ["a search for a fragment's poses with the learned potential PET-MAD (73 atoms): 514 s on 16 vCPUs (AMD EPYC).", "a search for a step's saddles with the learned potential PET-MAD (73 atoms): 933 s on 16 vCPUs (AMD EPYC).", "rev-vdW-DF2 search for a saddle and its ends in our DFT code, with the learned potential PET-MAD choosing the steps, 2 runs (73 atoms): 522 to 1,828 s each on 16 vCPUs (AMD EPYC).", "rev-vdW-DF2 relaxation of a slab in our DFT code (64 atoms): 78 s on 16 vCPUs (AMD EPYC).", "rev-vdW-DF2 single point on a slab in our DFT code, with a search for lower electronic states, 3 runs (64 to 73 atoms): 145 to 481 s each on 16 vCPUs (AMD EPYC, Intel Xeon).", "r²SCAN+rVV10 single point on a slab in our DFT code, with a search for lower electronic states, 2 runs (64 to 73 atoms): 415 to 550 s each on 16 vCPUs (AMD EPYC, Intel Xeon).", "optB88-vdW single point on a slab in our DFT code, with a search for lower electronic states, 2 runs (64 to 73 atoms): 158 to 323 s each on 16 vCPUs (AMD EPYC, Intel Xeon).", "RPBE single point on a slab in our DFT code, with a search for lower electronic states, 2 runs (64 to 73 atoms): 198 to 316 s each on 16 vCPUs (Intel Xeon).", "searches for saddles and their ends with a learned potential, and not DFT (73 atoms): 13 s on one shared H100.", "rev-vdW-DF2 force constants of an adsorbate by finite differences in our DFT code, 2 runs (73 atoms): 475 to 666 s each on 16 vCPUs (AMD EPYC)."]}